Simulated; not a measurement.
{"formula": "ZrTi6Bi6", "space_group": "P6/mmm", "property": "optical response and colour of a metal", "method": {"name": "r²SCAN", "program": "dft", "known_error": "In our tests on 21 metals, its reflectance near 633 nm missed the measured one by 4 percentage points in the median, but by 19 to 28 in copper, TiN and AuAl₂, and in an earlier test by 38 in VN."}, "notes": ["The spectrum is that of independent particles, without local fields or spin–orbit coupling. The free electrons' damping isn't calculated, but taken as 0.1 eV. The transitions between bands are smeared by 0.1 eV, and their lifetimes, which would smooth peaks and dips, are left out.", "A reflectance is a flat surface's at normal incidence, and the colour is that of its mirror reflection in daylight. They and ε are means over polarisations. The film is free-standing and has that mean ε, and the sunlight is AM1.5G. The sphere is far smaller than the wavelength, and a value for a range is a mean over photon energy.", "The lowest plasmon is taken as the first energy at which ε₁ rises through zero with an ε₂ under 2, or under 5 if that zero is sharp. The strongest peak of energy loss can lie far higher. Over 8 eV ε₁ often grazes zero, so the plasmon can be many eV wide, and another zero could have counted. Its energy hasn't been tested against measurement."], "structure": {"cell": {"a": 5.802, "c": 9.634}, "sites": [["Zr", "1a", 0, 0, 0], ["Ti", "6i", 0.5, 0, 0.2502], ["Bi", "2c", "1/3", "2/3", 0], ["Bi", "2d", "1/3", "2/3", 0.5], ["Bi", "2e", 0, 0, 0.3109]], "relaxed_in": "r²SCAN", "starting_structure": "a guess, made by putting other elements into another crystal's structure, and relaxing or resizing it with learned potentials"}, "values": {"unscreened_plasma_energy_of_free_electrons_eV": 2.83, "polarisation_of_plasmon_and_onset": "none, as they are those of the mean ε", "lowest_plasmon_eV": 17.06, "interband_onset_eV": null, "reflectance_percent": {"450 nm": 51, "550 nm": 50, "633 nm": 52, "650 nm": 53}, "permittivity_at_633_nm": {"ε1": 4.2, "ε2": 21}, "interband_ε2": {"0.5 eV": 41, "0.75 eV": 52, "1 eV": 43, "1.25 eV": 28, "1.5 eV": 23, "2 eV": 20, "3 eV": 16, "5 eV": 13}, "colour_CIELAB": {"L*": 76, "a*": 1, "b*": -1, "C*": 1}, "sunlight_absorbed_by_an_opaque_piece_percent": 45, "daylight_through_a_10_nm_film_percent": 22, "width_of_hyperbolic_range_eV": 0.0, "absorption_of_a_small_sphere_in_water_um2_per_um3": {"400 to 700 nm": 12, "700 to 1350 nm": 4.8}, "mean_interband_ε2_from_800_to_2500_nm": 38}, "ground_state": {"method": "r²SCAN", "program": "dft", "energy_above_hull_meV_per_atom": 0, "magnetic_order": "none"}, "notes_on_the_results": {"notes": ["The mean ε₁ first rises through zero at 0.41 eV, but with an ε₂ of 55 that is too damped to count as a plasmon. The lowest zero that is sharp, or has little loss, is the plasmon at 17.06 eV.", "Up to 8 eV, the mean ε₂ of the transitions between bands has a local peak of 52 at 0.8 eV. It is already over 1 at 0.3 eV, the lowest energy that is looked at, so no onset is given. A clear window, in which it stays under 1 just above the plasmon, is looked for only where the plasmon lies under 5 eV.", "At 633 nm, depending on the polarisation, it reflects 53% across c and 49% along c, a contrast of 4 points.", "The absorption of a small sphere of it in water has no strong, clear peak between 0.5 and 5 eV, but rises to 42 μm² per μm³ by 5 eV. The sphere's plasmon needs ε₁ near −3.5 and a small ε₂.", "From 3.18 eV to 3.78 eV, ε₁ is negative for one polarisation and positive for another, and that is the widest of several such stretches. But to count as hyperbolic it has to be larger in size than ε₂ in both, and no such range is 0.05 eV wide. Within that stretch it comes nearest at 3.60 eV, where ε is −1.6 + 14i across c and 6.6 + 15i along c."]}, "run_times": {"this_property": ["r²SCAN single point with independent-particle optics (13 atoms, 320 k-points, 203 bands, k·p interpolation between the k-points): 97 s on 4 vCPUs (AMD EPYC)."]}}